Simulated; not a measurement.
{"formula": "Li5NpN4", "space_group": "Immm", "property": "effective masses", "method": {"name": "r²SCAN without spin–orbit coupling or phonons, as the bare bands' conductivity masses, averaged over each edge's carriers at 300 K", "program": "The DFT code and BoltzTraP2 26.3.1"}, "notes": ["A carrier's mass is the harmonic mean over directions.", "The distance to the next band is the least at one k-point, among the states within 0.1 eV of the edge.", "In reality an actinide's 5f bands are much changed by spin–orbit coupling and by correlation, which are left out, so the figures for any edge that is made of them are only a rough guide.", "Coordinates of k are in the reciprocal axes of the conventional cell.", "The remaining notes are on the crystal's structure and ground state.", "The ground state's two gaps alone don't show whether spin–orbit coupling has inverted the bands.", "With spin–orbit coupling a gap in r²SCAN is usually too narrow, unless the bands are inverted, so it needn't be nearer the real one than the gap without."], "caution": "Some of these results are doubtful; see the notes after them.", "structure": {"cell": {"a": 3.412, "b": 5.699, "c": 10.999}, "sites": [["Li", "2a", 0, 0, 0], ["Li", "8l", 0, 0.2275, 0.3207], ["Np", "2d", 0.5, 0, 0.5], ["N", "4h", 0, 0.2349, 0.5], ["N", "4j", 0.5, 0, 0.3169]], "relaxed_in": "r²SCAN", "starting_structure": "a calculated one from the Alexandria database"}, "values": {"electron_mass_mₑ": 4.8, "electron_masses_by_direction_mₑ": {"along a": 2.6, "along b": 5.3, "along c": 17}, "electron_density_of_states_mass_mₑ": 5.9, "effective_density_of_conduction_states_at_300_K_per_cm3": 3.6e+20, "conduction_bottom_at": "Γ", "distance_to_the_next_conduction_band_eV": 0.2, "hole_mass_mₑ": 0.97, "hole_masses_by_direction_mₑ": {"along a": 0.6, "along c": 0.89, "along b": 3.5}, "hole_density_of_states_mass_mₑ": 1.1, "effective_density_of_valence_states_at_300_K_per_cm3": 2.9e+19, "valence_top_at": "zone-boundary point k = (0, 0, 1)", "distance_to_the_next_valence_band_eV": 0.24}, "ground_state": {"method": "r²SCAN", "program": "dft", "energy_above_hull_meV_per_atom": 69, "magnetic_order": "none"}, "notes_on_the_results": {"notes": ["HSE06 puts the conduction bottom at zone-boundary point k = (0.5, 0.5, 0), so the electrons' masses may differ from these.", "With spin–orbit coupling the conduction bottom is at a point near k = (0, 0, 0.37), so the electrons' masses may differ from these.", "The gap of these bands, 0.69 eV, is well under HSE06's with spin–orbit coupling, 1.50, so their edges may be other states than the real ones, or have other shapes.", "The remaining notes are on the crystal's structure and ground state.", "At its size, the gap in r²SCAN is typically 20 to 40% too narrow, by our tests, and can be under half the real one."], "on_the_method": {"known_error": "We have no test on bands as narrow as its electrons', whose masses depend strongly on the functional, and whose real carriers often hop as small polarons."}}, "run_times": {"this_property": ["r²SCAN single point with band energies, 2 runs (10 atoms, 192 k-points): 16 s (bands at 93 k-points) and 22 s (bands at 77 k-points) on 4 vCPUs (Intel Xeon).", "r²SCAN single point with band energies, 3 runs (10 atoms, 192 k-points): from 5 s to 9 s (both of those: bands at 320 k-points) on 16 vCPUs, summing to 20 s.", "BoltzTraP2, band interpolation and Boltzmann transport (10 atoms, 4 bands, 419 irreducible k-points): 8 s on 4 vCPUs (AMD EPYC).", "Together these used 8.4 vCPU-minutes."]}}